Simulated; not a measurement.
{"material": "R-3m YOF(0001) on P4/mmm TiAl(001)", "what": "A dielectric film's permittivity, and the inverse capacitance of its ideal interface, calculated in r²SCAN+rVV10", "check_against_measurements": "The interface capacitance from this method failed its check against measurements, so it is only an ideal, abrupt interface's and shouldn't be taken for a real device's. On six measured capacitors it did worse than guessing, being about 60 m²/F too low for two of amorphous Al₂O₃, for which sapphire stood in, and from 7 too low to 9 too high for the others. The permittivities were far better than guessing, but also missed the bars that were set beforehand: the static one through a few crystals with soft modes, and the electronic one narrowly.", "cell": {"method": "Both lattices are from r²SCAN+rVV10 in VASP, and the electrode is strained to fit the film. This is the pair's smallest fit, whose faces needn't be those that would grow. The learned potential PET-MAD, with D3's dispersion, relaxed 32 placings and chose the endings and how the two lie. r²SCAN+rVV10 in our DFT code then relaxed the stack to 0.01 eV/Å, within any symmetry that it nearly had, and with the electrode's last 3 Å held where that potential left it. The DFT runs have no spin. It wasn't searched for unstable modes, and nothing tests whether the two would react.", "film": {"bulk_lattice_lengths_A": [3.786, 3.786, 18.832], "atoms": 72, "thickness_between_outer_atoms_A": 24.5, "plane_at_the_interface_before_relaxing": "3 F"}, "electrode": {"bulk_lattice_lengths_A": [2.806, 2.806, 4.061], "atoms": 30, "thickness_between_outer_atoms_A": 10.5, "plane_at_the_interface_before_relaxing": "5 Ti", "strain_in_the_plane": "−0.9% and −4.6%"}, "shortest_distance_across": "2.00 Å, from the electrode's Ti to the film's F"}, "definitions": "The permittivity is along the film's normal. For a film of thickness t, 1/C per area is t/(ε ε₀) plus this one interface's inverse capacitance, and a capacitor's other interface adds its own. t counts from where the film would begin if all its atoms had the density of its middle, and each Å by which that plane is moved into the film adds 11.29/ε m²/F. A negative value only means that the film acts thinner than t. The added oxide thickness is the same quantity in Å of SiO₂. The electrode's imperfect screening is included. A small part of that, the Fermi level's rise within its bands, was worked out from its levels outside the program. Here t counts from 1.38 Å above the electrode's highest atom. Our DFT code's own output counts t from the input's dielectric_boundary, midway between the two sides, and lacks that small part, so it prints another value.", "with_relaxed_ions": {"method": "r²SCAN+rVV10, on 7×3 k-points with 0.15 eV of Gaussian smearing. A charged sheet over the film draws in 3×10¹² electrons per cm², and the values come from a straight line through the potential's change in the film. The ions relax in its field, at 0 K, with the film free along its normal and in shear but clamped in its plane. Constant forces cancel those that the first relaxation left.", "program": "Our DFT code (PAW, 500 eV)", "known_error": "The permittivity was a median of 4% from measurements at room temperature, on 39 crystals, but four of the five measured above 30 came out 18 to 110% too high. The inverse capacitance failed its check, and in trials on about 40 stacks a thicker film, a tighter relaxation or an electrode's finer k-mesh moved it by up to 0.8 m²/F, but for one that then fell into another structure.", "warnings": ["Some of these results are doubtful; see the notes after them."], "errors_from_the_lines_bend_and_any_leak_alone": {"permittivity": 0.7, "inverse_capacitance_m2_per_F": 0.8}, "static_permittivity": 11.3, "inverse_interface_capacitance_m2_per_F": -0.8, "added_oxide_thickness_A": -0.3, "notes_on_the_results": {"warnings": ["The gate stack's results may be inaccurate because the permittivity varies by 6.0% near the middle of the film. Use a thicker film of one material."]}}, "with_frozen_ions": {"method": "r²SCAN+rVV10, on 7×3 k-points with 0.15 eV of Gaussian smearing. A charged sheet over the film draws in 3×10¹² electrons per cm², and the values come from a straight line through the potential's change in the film. The ions are frozen.", "program": "Our DFT code (PAW, 500 eV)", "known_error": "The permittivity was 5% too high on average, against 36 measured crystals. This inverse capacitance wasn't compared with measurements. A k-mesh twice as fine moved it by up to 0.3 m²/F on ten electrodes. VASP repeated it within 0.5 on five of the six stacks that had a value in both codes.", "warnings": ["Some of these results are doubtful; see the notes after them."], "why_null": "The inverse capacitance's own estimated error is 1.4 m²/F.", "errors_from_the_lines_bend_and_any_leak_alone": {"permittivity": 0.09, "inverse_capacitance_m2_per_F": 1.0}, "electronic_permittivity": 3.11, "inverse_interface_capacitance_m2_per_F": null, "added_oxide_thickness_A": null, "notes_on_the_results": {"warnings": ["The gate stack's results may be inaccurate because the permittivity varies by 2.9% near the middle of the film. Use a thicker film of one material."]}}, "bulk_crystal": {"method": "The dielectric response of the film's bulk crystal in r²SCAN+rVV10, along the film's normal, at 0 K and in a fixed cell", "program": "our DFT code", "known_error": "Against measurements, the electronic value was 5% too high on average (41 crystals). The static one was a median of 5% off (43), but up to 60% too high where a mode is soft, and over three times too high in rutile.", "pressure_at_this_lattice_GPa": 0.0, "static_permittivity": 11.3, "electronic_permittivity": 3.11}, "structure": {"about": "As relaxed above. The first 72 atoms are the film's.", "cell_in_the_plane_A": [[3.786, 0.0], [-1.893, 9.836]], "symbols": "F Y O O Y F F Y O O Y F F Y O O Y F F Y O O Y F F Y O O Y F F Y O O Y F F Y O O Y F F Y O O Y F F Y O O Y F F Y O O Y F F Y O O Y F F Y O O Y F Al Ti Al Ti Al Ti Al Ti Al Ti Al Ti Al Ti Al Ti Al Ti Al Ti Al Ti Al Ti Al Ti Al Ti Al Ti", "positions_A": "0.00 2.23 42.33; 1.89 3.33 41.27; 1.89 1.14 40.71; 1.89 3.33 39.02; 1.89 1.14 38.46; 0.00 2.23 37.41; 1.90 1.14 36.05; 0.00 2.23 35.01; 0.00 0.05 34.45; 0.00 2.23 32.74; 1.90 3.33 32.18; 1.90 1.14 31.13; 1.90 3.33 29.78; 1.90 1.14 28.73; 0.00 2.23 28.18; 1.90 1.14 26.46; 0.00 2.23 25.90; 0.01 0.05 24.86; 0.01 2.23 23.50; 1.88 3.29 22.44; 1.92 1.13 21.89; 1.85 3.28 20.12; 1.92 1.07 19.53; -0.60 3.48 17.79; 1.89 5.51 42.33; 0.00 6.60 41.27; 0.00 4.42 40.71; 0.00 6.60 39.02; 0.00 4.42 38.46; 1.90 5.51 37.41; 0.00 4.42 36.05; 1.90 5.51 35.01; 1.90 3.33 34.45; 1.90 5.51 32.73; 0.00 6.60 32.18; 0.00 4.42 31.13; 0.00 6.60 29.77; 0.00 4.42 28.73; 1.90 5.51 28.17; 0.00 4.42 26.46; 1.90 5.51 25.90; 1.90 3.33 24.85; 1.89 5.52 23.49; 0.01 6.62 22.48; -0.02 4.40 21.91; 0.02 6.60 20.25; -0.01 4.49 19.68; 1.90 5.62 18.50; 0.00 8.79 42.33; -1.89 9.88 41.27; 1.89 7.70 40.71; 0.00 0.05 39.02; 1.89 7.70 38.46; 0.00 8.79 37.41; 1.90 7.70 36.05; 0.00 8.79 35.01; 0.00 6.60 34.45; 0.00 8.79 32.73; -1.89 9.88 32.18; 1.90 7.70 31.13; 1.90 9.88 29.78; 1.90 7.70 28.73; 0.00 8.79 28.18; 1.90 7.70 26.46; 0.00 8.79 25.91; 0.00 6.60 24.87; 0.01 8.79 23.52; 0.02 0.06 22.45; 1.91 7.73 21.90; 0.04 0.10 20.15; 1.93 7.71 19.62; 0.05 8.66 18.65; 0.23 6.28 6.00; 2.13 6.27 8.00; 0.23 6.26 10.10; 2.12 6.30 12.17; 0.22 6.33 14.33; 2.05 6.25 16.42; 2.12 0.37 6.00; 0.23 0.37 8.00; 2.13 0.37 10.11; 0.24 0.34 12.20; 2.12 0.32 14.24; 0.23 0.42 16.17; 2.12 8.24 6.00; 0.23 8.24 8.00; 2.13 8.24 10.10; 0.23 8.22 12.14; 2.10 8.22 14.34; 0.17 8.33 16.52; 2.12 4.31 6.00; 0.23 4.31 8.00; 2.13 4.30 10.12; 0.24 4.33 12.21; 2.13 4.35 14.24; 0.22 4.24 16.13; 0.23 2.34 6.00; 2.13 2.34 8.00; 0.24 2.34 10.12; 2.13 2.33 12.17; 0.26 2.32 14.20; 2.21 2.30 16.19"}, "notes_on_the_results": {"warnings": ["At the interface, 1 F of the film's atoms lost at least half of their bonds within it."]}, "run_times": ["structure search with the learned potential PET-MAD and D3 (102 atoms): 166 s on 16 vCPUs (Intel Xeon).", "r²SCAN+rVV10 relaxation of the stack in our DFT code (102 atoms): 613 s on 16 vCPUs (AMD EPYC).", "r²SCAN+rVV10 gating of the stack with frozen ions in our DFT code (102 atoms): 522 s on 16 vCPUs (AMD EPYC).", "r²SCAN+rVV10 gating of the stack with relaxed ions in our DFT code (102 atoms): 998 s on 32 vCPUs (AMD EPYC).", "r²SCAN+rVV10 dielectric response of the bulk crystal in our DFT code (6 atoms): 47 s on 16 vCPUs (AMD EPYC)."]}